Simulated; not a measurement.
{"formula": "RuTeSe", "space_group": "P2_13", "property": "relaxed structure and formation energy", "method": {"name": "r²SCAN", "program": "dft", "known_error": "On compounds other than oxides and halides in our tests, it missed measured formation enthalpies by 0.06 eV per atom and volumes by 1.6% on average. Its competing phases and elements may have used any of our builds. Put on one zero, their energies agreed within 0.13 meV per atom in nine of ten, but about one magnetic run in fifty ended in another state."}, "notes": ["A learned potential took the relaxation's first steps, and DFT finished it. No distortion of lower symmetry was looked for, except any that an order of spins or orbitals brings, so the crystal may be unstable against one.", "The values with spin–orbit coupling rest on a further run, with no atom moved. All the others leave it out.", "The hull is built from a list of measured and predicted phases of these elements, in the same method. Most of those were relaxed by a learned potential and then loosely by DFT, which in a few left the potential's cell as it was.", "In our tests the cohesive energies of 22 transition metals missed by 0.4 eV per atom on average, and a compound carries its elements' errors in proportion.", "The formation energy is relative to hcp Ru, trigonal Te and trigonal Se.", "Our list of phases has no other structure of this formula, so none was compared.", "The relaxed crystal is itself among the listed phases, one from the Materials Project."], "caution": "Some of these results are doubtful; see the notes after them.", "structure": {"cell": {"a": 6.215}, "sites": [["Ru", "4a", 0.0057, 0.0057, 0.0057], ["Te", "4a", 0.376, 0.376, 0.376], ["Se", "4a", 0.6217, 0.6217, 0.6217]], "relaxed_in": "r²SCAN", "before_relaxation": {"source": "a calculated one from the Materials Project", "space_group": "P2_13", "cell": {"a": 6.246}, "sites": [["Ru", "4a", 0.0069, 0.0069, 0.0069], ["Te", "4a", 0.3752, 0.3752, 0.3752], ["Se", "4a", 0.6229, 0.6229, 0.6229]]}}, "values": {"formation_energy_eV_per_atom": -0.445, "energy_above_hull_meV_per_atom": 16, "cohesive_energy_eV_per_atom": 4.14, "band_gap_eV": 0.56, "gap_is_direct": false, "least_direct_gap_eV": 0.81, "density_g_per_cm3": 8.51, "volume_Å3_per_atom": 20.0, "magnetic_order": "none", "formation_energy_with_spin_orbit_eV_per_atom": -0.438, "band_gap_with_spin_orbit_eV": 0.53, "least_direct_gap_with_spin_orbit_eV": 0.77, "dimensions_of_bonding": 3, "is_polar": false, "nearest_neighbours_Å": {"Ru–Se": 2.55, "Ru–Te": 2.61}, "neighbours": {"Ru": "3 Se at 2.55 Å and 3 Te at 2.61 Å [RuSe₃Te₃ octahedron, angles 85 to 96°]", "Te": "3 Ru at 2.61 Å and 1 Se at 2.64 Å", "Se": "3 Ru at 2.55 Å and 1 Te at 2.64 Å"}, "lowest_mixture_of_other_formulas": [{"formula": "RuSe2", "space_group": "Pa-3", "share_of_atoms": 0.5, "formation_energy_eV_per_atom": -0.524, "structure_is_from": "the Materials Project"}, {"formula": "RuTe2", "space_group": "Pnnm", "share_of_atoms": 0.5, "formation_energy_eV_per_atom": -0.398, "structure_is_from": "the Materials Project"}], "energy_above_that_mixture_meV_per_atom": 16}, "notes_on_the_results": {"notes": ["With a gap as narrow as this crystal's, r²SCAN can put the wrong valley lowest, as it does in Ge.", "Through its 3 Se, Ru shares corners with 6 Ru (Ru–Se–Ru 117°). That count leaves out Te.", "No moments survive from a start with parallel spins.", "The band gap is indirect, from a point near k = (0.4, 0, 0) to Γ. The least direct gap lies at Γ. Here k is in the reciprocal axes of the conventional cell.", "Without spin–orbit coupling, a narrow gap in r²SCAN of a compound of Sb, Te, Hg or Tl can be too wide as well as too narrow."]}, "run_times": {"relaxation_and_ground_state": ["r²SCAN single point, 4 runs (12 atoms): from 10 s (54 k-points) to 20 s (250 k-points) on 4 vCPUs (AMD EPYC), summing to 64 s.", "r²SCAN relaxation (12 atoms, 5×5×5 k-mesh, 5 steps): 21 s on 4 vCPUs (AMD EPYC).", "r²SCAN single point with band energies, 2 runs (12 atoms, 5×5×5 k-mesh): 25 s (bands at 13 k-points) and 26 s (bands at 36 k-points) on 4 vCPUs (AMD EPYC).", "r²SCAN+SOC single point with band energies, 2 runs (12 atoms, 54 k-points, bands at 11 k-points): 15 to 19 s each on 16 vCPUs (AMD EPYC).", "Together these used 18 vCPU-minutes."]}}